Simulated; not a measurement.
{"formula": "MnNi3Ga2", "space_group": "P-3m1", "property": "phonon-limited electrical resistivity", "method": {"name": "An attempt at harmonic phonons and their coupling to each spin's electrons by linear response in PBEsol, without spin–orbit coupling", "program": "dft", "known_error": "It leaves out magnons and disorder of the spins, and in our tests it gave 0.24 to 0.79 times the measured resistivities of seven magnets that are ordered at 300 K, and Fe's current a polarisation of 21%, against 77% measured in a film (arXiv:2412.20531)."}, "notes": ["It's in PBEsol since we don't run r²SCAN's linear response on magnets.", "The remaining notes are on the crystal's structure and ground state.", "r²SCAN can give a metal moments that are too large, or that the real one lacks, and can choose the wrong order."], "structure": {"cell": {"a": 4.061, "c": 5.04}, "sites": [["Mn", "1a", 0, 0, 0], ["Ni", "1b", 0, 0, 0.5], ["Ni", "2d", "1/3", "2/3", 0.1787], ["Ga", "2d", "1/3", "2/3", 0.6813]], "relaxed_in": "r²SCAN", "starting_structure": "a calculated one from the Alexandria database"}, "values": {"resistivity_300K_microohm_cm": null}, "ground_state": {"method": "r²SCAN", "program": "dft", "energy_above_hull_meV_per_atom": 21, "magnetic_order": "antiferromagnetic"}, "notes_on_the_results": {"notes": ["No value is given. Its phonons are real at the calculated wavevectors but come out imaginary between them, which can be a sign of a nearly unstable crystal, or only of interpolating a magnet's phonons. One such is 0.2i meV, at q = (0, 0.08, 0.17) in the reciprocal axes of the cell that is given, as folded into the magnetic cell's zone, which may be a real instability or the interpolation's fault. There were 2 runs, in which the phonons' mesh, the k-points and the Fermi surface's mesh stood for supercells of the following widths. At 12, 36 and 97 Å, some phonons came out imaginary between the calculated wavevectors. At 17, 34 and 103 Å, the same happened. No larger mesh was tried, by our limits on a calculation's memory and time. For the linear response, the crystal was first relaxed again in PBEsol, where its volume is 2.1% smaller. The moments within its atoms' spheres are 16% below the ground state's.", "The remaining notes are on the crystal's structure and ground state.", "Against the structure on which the magnetic orders were first compared, the lowest one's relaxation shifts atoms by up to 0.05 Å."]}, "run_times": {"this_property": ["PBEsol single point, 2 runs (12 atoms, spin-polarised): 12 s (72 k-points) and 39 s (576 k-points) on 4 vCPUs (Intel Xeon).", "PBEsol relaxation (12 atoms, 243 k-points, spin-polarised, 6 steps): 12 s on 16 vCPUs (Intel Xeon).", "PBEsol DFPT electron–phonon coupling with its ground state and Boltzmann resistivity, stopped early after an imaginary phonon, 2 runs (12 atoms, spin-polarised): 71 min (243 k-points, 9-point q-mesh) and 2.3 h (288 k-points, 36-point q-mesh) on 60 vCPUs (Intel Xeon).", "Together these used 209 vCPU-hours."]}}